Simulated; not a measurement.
{"formula": "In2Te5", "space_group": "C2/c", "property": "band gap", "method": {"name": "HSE06, without phonons or spin–orbit coupling, but for the values that name the coupling", "program": "dft", "known_error": "In our tests on 150 semiconductors to which it gave 1 to 4 eV, HSE06 missed the measured gap by 0.3 eV on average, and was up to about 1 eV too narrow in ionic ones."}, "notes": ["HSE06's band edges were sought on its k-mesh, at points where the ground state's bands lie at or near their edges, and where its own levels pointed to a narrower gap. So a place that symmetry doesn't fix is usually taken from those bands, and is only rough.", "In our tests on 16 gaps under 4 eV, HSE06 with the coupling was 0.2 eV narrower than measured on average, and it can be 1 eV narrower in an ionic crystal.", "Coordinates of k are in the reciprocal axes of the conventional cell."], "structure": {"cell": {"a": 16.639, "b": 4.333, "c": 41.329, "beta": 100}, "sites": [["In", "8f", 0.0068, 0.0285, 0.4441], ["In", "8f", 0.1357, 0.4711, 0.6112], ["In", "8f", 0.2028, 0.4279, 0.7789], ["Te", "4e", 0, 0.0924, 0.25], ["Te", "8f", 0.038, 0.0277, 0.1264], ["Te", "8f", 0.0572, 0.4605, 0.8012], ["Te", "8f", 0.0907, 0.4727, 0.5405], ["Te", "8f", 0.1708, 0.0057, 0.4691], ["Te", "8f", 0.1854, 0.4306, 0.7081], ["Te", "8f", 0.1856, 0.458, 0.9187], ["Te", "8f", 0.1984, 0.006, 0.3679]], "relaxed_in": "r²SCAN+rVV10", "starting_structure": "a measured one from the Crystallography Open Database"}, "values": {"band_gap_eV": 1.36, "gap_type": "indirect", "valence_top_at": "near k = (0.34, 0.19, −0.34)", "conduction_bottom_at": "near k = (0.11, 0, 0.41)", "least_direct_gap_eV": 1.58, "least_direct_gap_at": "near k = (0.11, 0, 0.41)", "band_gap_with_spin_orbit_eV": 1.31}, "ground_state": {"method": "r²SCAN+rVV10", "program": "dft", "energy_above_hull_meV_per_atom": 0, "band_gap_eV": 1.01, "band_gap_with_spin_orbit_eV": 0.96, "magnetic_order": "none"}, "notes_on_the_results": {"notes": ["At their nearest, the two edges' k-points lie 0.29 Å⁻¹ apart.", "HSE06 with spin–orbit coupling gave no result. By the plan of the DFT code, the quick way to the hybrid's levels with spin–orbit coupling needs more memory than this cell's run had here, and no run with more gave a result. Another build or program may need far less.", "The gap with spin–orbit coupling is HSE06's, less the 0.05 eV that the coupling takes from the gap in r²SCAN on this structure."]}, "run_times": {"this_property": ["HSE06 single point with band energies, 2 runs (42 atoms, 12 k-points): 1.9 min (bands at 3 k-points) and 2.5 min (bands at 2 k-points) on 32 vCPUs (AMD EPYC).", "The DFT code, check of an input that wasn't run, unfinished: 93 s on 32 vCPUs (Intel Xeon).", "r²SCAN single point, 2 runs (42 atoms): 67 s (20 k-points) and 83 s (40 k-points) on 4 vCPUs.", "r²SCAN single point with band energies, 3 runs (42 atoms, 20 k-points): from 4 s (bands at 33 k-points) to 4 s (bands at 47 k-points) on one H100 GPU, summing to 13 s.", "r²SCAN single point with band energies (42 atoms, 20 k-points, bands at 10 k-points): 1.9 min on 4 vCPUs (Intel Xeon 6975P-C).", "r²SCAN+SOC single point with band energies (42 atoms, 20 k-points, with a search for the band edges over many further k-points): 2.4 min on 16 vCPUs (AMD EPYC).", "Together these used 4.1 vCPU-hours and 13 s of an H100.", "Of these, the runs added for a study of the band edges with spin–orbit coupling (methods run: r²SCAN, r²SCAN+SOC) used 56 vCPU-minutes and 13 s of an H100.", "A calculation may also rest on runs that weren't added for it."]}}